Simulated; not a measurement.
{"formula": "Ru4ZnP2", "space_group": "Pnma", "property": "plasma frequency and Fermi velocity", "method": {"name": "r²SCAN", "program": "The DFT code and BoltzTraP2 26.3.1", "known_error": "In our tests on 28 metals, its plasma frequencies missed the measured ones by 13% in the median and were mostly too high, most of all in the magnets Fe and FeSn, at 1.7 and 2.6 times the measured."}, "notes": ["BoltzTraP2 interpolated the bands from 270 irreducible k-points. The sums over the Fermi surface are at 300 K, without spin–orbit coupling. The plasma frequency is Drude's, unscreened. All electrons are taken to have one mean free path λ, which isn't calculated. Correlations that make electrons heavier are left out."], "caution": "Some of these results are doubtful; see the notes after them.", "structure": {"cell": {"a": 16.379, "b": 3.823, "c": 5.956}, "sites": [["Ru", "4c", 0.0416, 0.25, 0.1337], ["Ru", "4c", 0.1761, 0.25, 0.7522], ["Ru", "4c", 0.1924, 0.25, 0.301], ["Ru", "4c", 0.4314, 0.25, 0.0259], ["Zn", "4c", 0.357, 0.25, 0.5303], ["P", "4c", 0.0341, 0.25, 0.7505], ["P", "4c", 0.287, 0.25, 0.0188]], "relaxed_in": "r²SCAN", "starting_structure": "a calculated one from the Alexandria database"}, "values": {"plasma_frequency_eV": 0.87, "rms_fermi_velocity_1e5_m_per_s": 1.75, "resistivity_times_mean_free_path_1e-16_ohm_m2": 135, "lowest_plasma_frequency_eV": 0.68, "highest_plasma_frequency_eV": 1.15, "resistivity_times_mean_free_path_along_best_axis_1e-16_ohm_m2": 78.6, "resistivity_times_mean_free_path_along_worst_axis_1e-16_ohm_m2": 240}, "ground_state": {"method": "r²SCAN", "program": "dft", "energy_above_hull_meV_per_atom": 0, "magnetic_order": "none"}, "notes_on_the_results": {"notes": ["The plasma frequency is 1.15 eV along b, 0.69 along a and 0.68 along c, with a root mean square of 0.87. On their own k-mesh, these sums have 0.13 states per eV and atom at the Fermi level.", "The resistivity times λ is 78.6 × 10⁻¹⁶ Ω m² along b, 185 along c and 240 along a, with a harmonic mean of 135.", "In this method it has few carriers, whose number rests on a slight overlap of the bands, so these figures are only rough."]}, "run_times": {"this_property": ["r²SCAN single point with band energies, 5 runs (28 atoms, 140 k-points): from 38 s (bands at 112 k-points) to 4.3 min (bands at 320 k-points) on 16 vCPUs (Intel Xeon), summing to 9.2 min.", "BoltzTraP2, band interpolation and Boltzmann transport, 3 runs (28 atoms, 14 bands): from 2 s (53 irreducible k-points) to 3 s (270 irreducible k-points) on 4 vCPUs (AMD EPYC), summing to 8 s.", "Together these used 2.5 vCPU-hours."]}}